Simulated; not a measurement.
{"formula": "Au5Sn4Sb", "space_group": "R-3m", "property": "band gap", "method": {"name": "HSE06, without phonons or spin–orbit coupling, but for the values that name the coupling", "program": "dft", "known_error": "In our tests HSE06 closed several narrow gaps, of up to 0.3 eV, and an optical one of 0.75 eV. A zero can also be false where the real crystal has a lower symmetry."}, "values": {"band_gap_eV": 0.0, "band_gap_with_spin_orbit_eV": 0.0}, "structure": {"cell": {"a": 4.104, "c": 47.374}, "sites": [["Au", "3a", 0, 0, 0], ["Au", "6c", 0, 0, 0.2002], ["Au", "6c", 0, 0, 0.3997], ["Sn", "6c", 0, 0, 0.1002], ["Sn", "6c", 0, 0, 0.3002], ["Sb", "3b", 0, 0, 0.5]], "relaxed_in": "r²SCAN", "starting_structure": "a calculated one from the Alexandria database"}, "ground_state": {"method": "r²SCAN", "program": "dft", "energy_above_hull_meV_per_atom": 37, "band_gap_eV": 0.0, "band_gap_with_spin_orbit_eV": 0.0, "magnetic_order": "none"}, "notes_on_the_results": {"notes": ["When HSE06 is made self-consistent with spin–orbit coupling, there is still no gap."]}, "run_times": {"this_property": ["HSE06 single point with band energies (10 atoms, 100 k-points, bands at 7 k-points): 51 s on 16 vCPUs (AMD EPYC).", "r²SCAN+SOC single point with band energies (10 atoms, 128 k-points, with a search for the band edges over many further k-points): 22 s on 16 vCPUs (AMD EPYC).", "HSE06+SOC single point with band energies (10 atoms, 100 k-points, bands at 3 k-points): 3.8 min on 32 vCPUs (AMD EPYC).", "Together these used 2.3 vCPU-hours."]}}